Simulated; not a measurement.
{"formula": "ScPd2Ga", "space_group": "Fm-3m", "property": "dilute substitutional solute", "of": {"solute": "Sn"}, "method": {"name": "r²SCAN supercell, relaxed in a fixed cell and corrected for its strain", "program": "dft", "known_error": "In pure non-magnetic metals, plain r²SCAN missed 22 measured heats of solution by 0.13 eV on average and up to 0.5, 32 changes of volume by 0.6 Å³ and up to 3.8, with transition metals' the worst, and 18 bindings with a vacancy by 0.07 eV and up to 0.2, and all three heats at saturation were 0.3 to 0.7 eV too high; no compound was checked."}, "notes": ["One atom of Sn took the place of one of Ga or Sc or Pd in a supercell of 64 atoms that repeats every 11.0 Å, and the atoms were relaxed in the fixed cell. Each of three unlike sites was calculated."], "caution": "The crystal's structure or ground state is in some doubt; see the notes after the results.", "structure": {"cell": {"a": 6.336}, "sites": [["Sc", "4a", 0, 0, 0], ["Pd", "8c", 0.25, 0.25, 0.25], ["Ga", "4b", 0.5, 0.5, 0.5]], "relaxed_in": "r²SCAN", "starting_structure": "a measured one from the Crystallography Open Database"}, "values": {"replaces": "Ga", "heat_of_solution_from_its_element_eV": -0.75, "chemical_potential_of_the_replaced_atom_for_that_heat_from_its_element_eV": -0.79, "heat_of_solution_at_saturation_eV": 0.07, "change_of_volume_Å3_per_solute_atom": 6.6}, "ground_state": {"method": "r²SCAN", "program": "dft", "energy_above_hull_meV_per_atom": 0, "magnetic_order": "none"}, "notes_on_the_results": {"notes": ["Its heat of solution on Ga is −0.75 eV, counted from grey Sn (space group Fd-3m), so dissolving it gives off heat. That is for the growth of the host that favours the solute most, with a chemical potential, counted from the element at 0 K, of −0.79 eV for Ga, in equilibrium with solid Sc₂Pd₅Ga from Alexandria and solid ScPdGa from the Materials Project. The heat would be 0.28 eV on Sc and 0.84 eV on Pd, in the growth that favours each. So those differences needn't be site preferences. The Sn prefers the site of Ga to that of Sc by 1.38 eV where the host is grown poorest in Ga, and the site of Ga to that of Sc by 0.91 eV where it is poorest in Sc or Pd. At saturation the heat on Ga is 0.07 eV, with chemical potentials, counted from the elements at 0 K, of −0.58 eV for Sn and −0.56 eV for Ga, in equilibrium with solid ScPd₂Sn from the Materials Project. The higher the heat at saturation, the less dissolves. r²SCAN puts grey tin about 0.1 eV too low beside the metal, which raises a heat that is counted from it.", "With the Sn on Ga, relaxing moves the nearest atoms: 8 Pd by 0.07 Å outwards; 6 Sc by 0.02 Å outwards. The Sn stays on the site, and as nearest neighbours has 8 Pd at 2.82 Å and 6 Sc at 3.19 Å. By the cell's stress and the host's bulk modulus, each atom of Sn would swell the crystal by 6.6 Å³, or 42% of a mean atom's volume. For the fixed cell's strain, 0.01 eV has been taken off its energy there. This state has no moments, and no run started with one on the solute.", "On Sc the Sn would change the volume by +2.7 Å³, and has 8 Pd at 2.68 Å and 6 Ga at 3.31 Å. On Pd it would change the volume by +9.8 Å³, and has 4 Ga at 2.83 to 2.87 Å, 4 Sc at 2.88 Å and 6 Pd at 3.06 to 3.24 Å.", "No site between the atoms was calculated. Each cell was relaxed again after the Sn had been pushed 0.3 Å off its place, so that no symmetry could hold it. That lowered the cell's energy by 0.13 eV for the lone Sn on Sc and 0.11 eV for the lone Sn on Pd, and the results above are for those forms. A lower form may still have been missed. Zero-point motion and the entropy of vibrations are left out.", "The remaining notes are on the crystal's structure and ground state.", "Learned potentials relaxed some other structures of this formula and put them higher, and DFT didn't calculate them, so one may still be lower."]}, "run_times": {"this_property": ["Choice of a supercell: 3 s on 16 vCPUs (AMD EPYC).", "r²SCAN single point, 3 runs (4 atoms, 3,456 k-points): 8 to 10 s each on 4 vCPUs (AMD EPYC), summing to 27 s.", "r²SCAN single point, 12 runs (64 atoms): from 26 s (3×3×3 k-mesh, spin-polarised) to 9.3 min (6×6×6 k-mesh) on 16 vCPUs (AMD EPYC), summing to 42 min.", "r²SCAN relaxation in a fixed cell, 11 runs (64 atoms, 3×3×3 k-mesh): from 15 s (3 steps) to 4.7 min (9 steps) on 16 vCPUs (AMD EPYC), summing to 18 min.", "Together these used 16 vCPU-hours.", "Its runs, timed or not, include those on the perfect crystal, but not any shared ones behind its elements' energies and its competing phases."]}}